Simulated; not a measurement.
{"material": "Pm-3m Pd₃Sn(100) on P2₁/c Co₂Al₉(001)", "family": "joints between two conductors", "design": {"substrate": "Co2Al9", "film": "Pd3Sn", "fit": 1}, "method": "One abrupt interface between two stoichiometric slabs in vacuum, at 0 K, with the film strained to the substrate. Indices are on the axes of each space group's standard setting. Each crystal was relaxed beforehand in r²SCAN+rVV10 in VASP. The learned potential PET-MAD ranked its faces and endings, and with D3 chose the arrangement, and but for magnetic metals and some other magnets set the film's thinning and inner displacements and each slab's far face, which DFT holds as they are. r²SCAN+rVV10 in our DFT code (PAW, 480 eV, dipole correction) relaxed up to 6 Å on each side of the interface, and the same atoms of each slab alone, for up to three pairs of endings. The values are those of the pair with the highest work of separation less the cost of its two cuts, which is the potential's less what the bare slabs gain in DFT.", "check_against_measurements": {"summary": "The works were compared with published values for 30 pairs. The 6 pairs of solid elements, whose values rest on estimated surface energies, were 0.27 J/m² off (root mean square), but the 24 of a metal on a carbide, nitride or boride, mostly measured as liquid drops and then raised by 28% (the median by which the solid metals' calculated surface energies exceed their liquids' measured surface tensions), were 1.3 J/m² too high on average, and their differences hardly beat predicting none (1.15 against 1.26 J/m²). The work functions of 41 faces, nearly all of elements, were 0.31 eV off, and 0.11 eV too low on average. Works between other compounds, and the distance, are unchecked. About a fifth of the library was added after this comparison: most of its magnets, ordered alloys and semimetals, every crystal of over 24 atoms, and those with Pr, Nd or a noble gas.", "properties": {"work of separation": {"bar": "missed, with an error in a change of 1.18 J/m², against a bar of 0.45 and 1.44 for predicting no change", "least_change_taken_as_resolved": "1.45 J/m²"}, "contact potential": {"bar": "missed, with an error in a change of 0.41 eV, against a bar of 0.30 and 0.82 for predicting no change", "least_change_taken_as_resolved": "0.45 eV"}}}, "warnings": ["Nothing tests how far the two crystals would react in time, or whether this interface could be grown. Other faces, endings or oxygen contents can give very different values."], "substrate": {"formula": "Co2Al9", "space_group": "P2_1/c", "lattice_lengths_A": [6.127, 6.216, 8.448], "face": "(001)", "cells_in_the_ending": 1, "outer_planes_before_relaxing": "Al, Al₃ at 0.4 Å, Al at 0.7 Å, Co at 1.8 Å", "on_the_relaxed_bare_face": "each element's outermost atom lies at a depth of 0.0 Å for Al and 1.3 Å for Co", "bare_work_function_eV": 4.15}, "film": {"formula": "Pd3Sn", "space_group": "Pm-3m", "lattice_lengths_A": [3.993, 3.993, 3.993], "face": "(100)", "cells_in_the_ending": 1, "outer_planes_before_relaxing": "Pd₂, PdSn at 2.0 Å", "on_the_relaxed_bare_face": "each element's outermost atom lies at a depth of 0.0 Å for Pd and 1.9 Å for Sn", "note": "The lattice lengths are the unstrained crystal's, and the bare levels the strained film's.", "bare_work_function_eV": 4.99}, "fit": "5 cells of Pd₃Sn(100) on 2 of Co₂Al₉(001), with [012] along [110], in 76.2 Å² and 126 atoms; the film is strained by −1.6% and −3.0% in the plane and +2.6% along its normal", "values": {"work_of_separation_J_per_m2": 5.2, "shortest_distance_across_A": 2.49, "contact_potential_eV": 0.85}, "standard_errors": {}, "definitions": {"work_of_separation_J_per_m2": "The energy to part the interface into two relaxed slabs, with the film still strained.", "shortest_distance_across_A": "The shortest distance between an atom of the substrate and one of the film.", "contact_potential_eV": "The film's work function less the substrate's, on the bare faces that join."}, "search": ["the learned potential PET-MAD, with D3's dispersion, relaxed 64 placings of 4 pairs of endings, and has a work of separation of 5.38 J/m² for this one", "Co₂Al₉ ends, before relaxing and in one cell of its face, in Al, Al₃ at 0.4 Å, Al at 0.7 Å, Co at 1.8 Å", "Pd₃Sn ends, before relaxing and in one cell of its face, in Pd₂, PdSn at 2.0 Å"], "other_endings": ["in the same DFT with Co₂Al₉ ending in Co, Al₂ at 0.5 Å, Al₂ at 0.9 Å, Co at 1.4 Å, which ranks 0.71 J/m² behind: contact potential +0.59 eV and work of separation 4.48 J/m², with a bare work function of 4.40 eV for Co₂Al₉ and Pd–Al nearest across (its joined cell's furthest atom, of Co, moved 0.58 Å)"], "bonding": "shortest distance across 2.49 Å (Pd–Al, the film's atom first); contacts within 1.17 times their covalent radii and 0.7 Å of both atoms' shortest: Pd–Al 52.5 per nm² at 2.49–2.78 Å", "structure": {"cell_A": [[6.127, 6.216, 0.0], [-6.127, 6.216, 0.0], [0.0, 0.0, 36.0]], "symbols": "Co Al Al Al Al Co Al Al Al Al Al Co Al Al Al Al Co Al Al Al Al Al Co Al Al Al Al Co Al Al Al Al Al Co Al Al Al Al Co Al Al Al Al Al Co Al Al Al Al Co Al Al Al Al Al Co Al Al Al Al Co Al Al Al Al Al Pd Sn Pd Pd Pd Sn Pd Pd Pd Sn Pd Pd Pd Sn Pd Pd Pd Sn Pd Pd Pd Sn Pd Pd Pd Sn Pd Pd Pd Sn Pd Pd Pd Sn Pd Pd Pd Sn Pd Pd Pd Sn Pd Pd Pd Sn Pd Pd Pd Sn Pd Pd Pd Sn Pd Pd Pd Sn Pd Pd", "substrate_atoms": 66, "positions_from_the_learned_potential_A": [[0.54, 2.34, 6.56], [-1.22, 7.14, 6.69], [-4.22, 6.77, 6.75], [2.31, 3.7, 6.98], [-0.87, 10.26, 6.99], [3.6, 5.52, 7.77], [0.5, 2.43, 8.84], [-3.13, 7.46, 9.18], [-0.8, 6.16, 9.21], [1.66, 5.06, 9.26], [-2.1, 10.0, 9.54], [-5.14, 6.94, 10.57], [-1.11, 8.04, 11.09], [1.91, 2.89, 11.13], [3.09, 6.0, 11.44], [-0.02, 11.12, 11.45], [-2.13, 10.05, 11.98], [-5.23, 6.91, 13.04], [-2.78, 8.1, 13.31], [-0.38, 9.3, 13.37], [2.03, 4.3, 13.37], [4.49, 5.53, 13.73], [1.39, 2.39, 14.81], [-0.68, 7.53, 15.34], [-3.79, 6.47, 15.35], [-2.63, 9.55, 15.5], [0.46, 4.51, 15.52], [4.44, 5.48, 16.14], [1.36, 2.4, 17.3], [-2.27, 7.38, 17.53], [-5.99, 6.11, 17.58], [2.58, 4.95, 17.56], [-1.12, 9.88, 17.64], [0.54, 8.55, 6.56], [4.91, 7.14, 6.69], [1.91, 6.77, 6.75], [2.31, 9.91, 6.98], [-0.87, 4.05, 6.99], [-2.53, 5.52, 7.77], [0.5, 8.64, 8.84], [3.0, 7.46, 9.18], [5.33, 6.16, 9.21], [-4.47, 5.06, 9.26], [-2.1, 3.79, 9.54], [0.99, 6.94, 10.57], [-1.11, 1.82, 11.09], [1.91, 9.11, 11.13], [-3.04, 6.0, 11.44], [-0.02, 4.9, 11.45], [-2.13, 3.84, 11.98], [0.9, 6.91, 13.04], [3.35, 8.1, 13.31], [-0.37, 3.08, 13.38], [-4.1, 4.3, 13.37], [-1.64, 5.53, 13.73], [1.39, 8.61, 14.8], [-0.69, 1.32, 15.34], [2.35, 6.48, 15.35], [-2.64, 3.34, 15.49], [0.45, 10.71, 15.52], [-1.69, 5.48, 16.14], [1.36, 8.61, 17.26], [3.86, 7.38, 17.55], [0.13, 6.11, 17.6], [-3.55, 4.94, 17.58], [-1.12, 3.66, 17.62], [-3.54, 4.9, 29.44], [-2.31, 7.38, 29.41], [-4.15, 6.76, 27.42], [-1.7, 5.52, 27.42], [-3.54, 4.9, 25.38], [-2.31, 7.38, 25.35], [-4.15, 6.76, 23.34], [-1.7, 5.52, 23.33], [-3.55, 4.9, 21.29], [-2.31, 7.38, 21.3], [-4.18, 6.79, 19.16], [-1.71, 5.53, 19.23], [-1.09, 9.87, 29.44], [-5.99, 6.14, 29.41], [4.42, 5.52, 27.42], [0.75, 10.49, 27.42], [-1.09, 9.87, 25.38], [-5.99, 6.14, 25.35], [4.43, 5.52, 23.33], [0.75, 10.49, 23.33], [-1.1, 9.85, 21.28], [-5.99, 6.14, 21.3], [4.42, 5.53, 19.24], [0.77, 10.46, 19.19], [3.81, 7.39, 29.44], [-1.09, 3.66, 29.41], [-2.93, 3.03, 27.42], [-0.48, 1.79, 27.42], [3.82, 7.39, 25.38], [-1.09, 3.65, 25.35], [-2.93, 3.04, 23.33], [-0.48, 1.79, 23.34], [3.82, 7.4, 21.28], [-1.09, 3.66, 21.3], [3.16, 9.22, 19.16], [-0.44, 1.82, 19.16], [0.14, 6.14, 29.44], [1.36, 8.63, 29.41], [-0.48, 8.01, 27.42], [1.97, 6.76, 27.42], [0.14, 6.14, 25.38], [1.36, 8.63, 25.35], [-0.48, 8.0, 23.33], [1.98, 6.76, 23.34], [0.16, 6.14, 21.28], [1.36, 8.63, 21.34], [-0.45, 8.02, 19.17], [1.96, 6.8, 19.15], [1.36, 2.41, 29.44], [2.59, 4.9, 29.41], [0.75, 4.28, 27.42], [-2.93, 9.25, 27.42], [1.36, 2.41, 25.38], [2.59, 4.9, 25.35], [0.75, 4.28, 23.33], [-2.93, 9.25, 23.34], [1.37, 2.4, 21.31], [2.59, 4.9, 21.3], [0.79, 4.26, 19.19], [-2.97, 9.21, 19.14]], "relaxed_positions_A": [[0.54, 2.34, 6.56], [-1.22, 7.14, 6.69], [-4.22, 6.77, 6.75], [2.31, 3.7, 6.98], [-0.87, 10.26, 6.99], [3.6, 5.52, 7.77], [0.5, 2.43, 8.84], [-3.13, 7.46, 9.18], [-0.8, 6.16, 9.21], [1.66, 5.06, 9.26], [-2.1, 10.0, 9.54], [-5.14, 6.94, 10.57], [-1.11, 8.04, 11.09], [1.91, 2.89, 11.13], [3.09, 6.0, 11.44], [-0.02, 11.12, 11.45], [-2.13, 10.05, 11.98], [-5.22, 6.91, 13.05], [-2.78, 8.11, 13.34], [-0.38, 9.3, 13.38], [2.03, 4.3, 13.38], [4.49, 5.54, 13.75], [1.38, 2.4, 14.83], [-0.68, 7.56, 15.39], [-3.81, 6.47, 15.4], [-2.63, 9.54, 15.53], [0.44, 4.51, 15.54], [4.43, 5.48, 16.16], [1.36, 2.39, 17.35], [-2.27, 7.39, 17.56], [-5.99, 6.11, 17.59], [2.57, 4.94, 17.58], [-1.12, 9.86, 17.68], [0.54, 8.55, 6.56], [4.91, 7.14, 6.69], [1.91, 6.77, 6.75], [2.31, 9.91, 6.98], [-0.87, 4.05, 6.99], [-2.53, 5.52, 7.77], [0.5, 8.64, 8.84], [3.0, 7.46, 9.18], [5.33, 6.16, 9.21], [-4.47, 5.06, 9.26], [-2.1, 3.79, 9.54], [0.99, 6.94, 10.57], [-1.11, 1.82, 11.09], [1.91, 9.11, 11.13], [-3.04, 6.0, 11.44], [-0.02, 4.9, 11.45], [-2.13, 3.84, 11.98], [0.91, 6.91, 13.05], [3.35, 8.11, 13.33], [-0.37, 3.09, 13.38], [-4.1, 4.3, 13.37], [-1.65, 5.53, 13.75], [1.38, 8.61, 14.78], [-0.71, 1.35, 15.38], [2.35, 6.51, 15.4], [-2.67, 3.33, 15.54], [0.44, 10.68, 15.55], [-1.7, 5.48, 16.17], [1.36, 8.59, 17.28], [3.85, 7.39, 17.6], [0.14, 6.1, 17.64], [-3.56, 4.93, 17.64], [-1.12, 3.65, 17.64], [-3.55, 4.9, 29.52], [-2.32, 7.38, 29.49], [-4.16, 6.76, 27.5], [-1.71, 5.51, 27.5], [-3.54, 4.89, 25.46], [-2.32, 7.38, 25.43], [-4.15, 6.75, 23.42], [-1.71, 5.52, 23.4], [-3.55, 4.9, 21.35], [-2.32, 7.38, 21.37], [-4.19, 6.78, 19.22], [-1.71, 5.52, 19.28], [-1.1, 9.87, 29.52], [-6.0, 6.14, 29.49], [4.42, 5.51, 27.5], [0.74, 10.49, 27.5], [-1.09, 9.87, 25.46], [-6.0, 6.14, 25.43], [4.42, 5.51, 23.4], [0.74, 10.49, 23.4], [-1.1, 9.86, 21.35], [-5.99, 6.14, 21.38], [4.42, 5.52, 19.28], [0.76, 10.46, 19.25], [3.81, 7.38, 29.52], [-1.1, 3.65, 29.49], [-2.93, 3.03, 27.5], [-0.48, 1.79, 27.5], [3.81, 7.38, 25.46], [-1.09, 3.65, 25.43], [-2.93, 3.04, 23.4], [-0.49, 1.78, 23.42], [3.81, 7.39, 21.35], [-1.09, 3.65, 21.37], [3.16, 9.23, 19.24], [-0.46, 1.81, 19.23], [0.13, 6.14, 29.52], [1.35, 8.62, 29.49], [-0.48, 8.0, 27.5], [1.97, 6.76, 27.5], [0.13, 6.14, 25.46], [1.36, 8.62, 25.43], [-0.49, 8.0, 23.4], [1.98, 6.76, 23.4], [0.14, 6.13, 21.36], [1.36, 8.62, 21.43], [-0.44, 8.01, 19.24], [1.96, 6.79, 19.21], [1.35, 2.41, 29.52], [2.58, 4.89, 29.49], [0.74, 4.27, 27.5], [-2.93, 9.24, 27.5], [1.36, 2.41, 25.46], [2.58, 4.89, 25.43], [0.74, 4.28, 23.42], [-2.93, 9.25, 23.42], [1.36, 2.4, 21.42], [2.58, 4.89, 21.38], [0.78, 4.25, 19.25], [-2.96, 9.21, 19.22]], "largest_force_eV_per_A": 0.016}, "run_times": ["structure search with the learned potential PET-MAD and D3 (126 atoms): 266 s on 16 vCPUs (AMD EPYC).", "r²SCAN+rVV10 relaxation of a slab in our DFT code, 5 runs (60 to 126 atoms): 49 to 245 s each on 16 vCPUs (AMD EPYC).", "r²SCAN+rVV10 single point of a slab in our DFT code, 5 runs (60 to 126 atoms): 42 to 240 s each on 16 vCPUs (AMD EPYC, Intel Xeon)."]}